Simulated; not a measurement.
{"formula": "Ti2Au6In", "space_group": "C2/m", "property": "orbital make-up of the electronic states", "method": {"name": "r²SCAN, with Löwdin's projections of the states", "program": "our DFT code", "known_error": "In our tests on 61 crystals, our DFT code and VASP agreed within 0.05 eV on a centre and 1 point on a share nine times in ten, but another choice of orbitals often changes a share by 10 to 60% of itself, and typically moves a centre by 0.1 eV, or by 0.3 for an early metal's d and 0.7 for a metal's p."}, "notes": ["Our DFT code projects the states on free atoms' orbitals, made orthogonal by Löwdin's method, and our own script averages over energy, so counts and shares are approximate.", "A shell's centre is the mean energy of the middle 80% of its filled states, over all its element's atoms, and its marks are the means around their 10% and 90% points. Its count includes its share of the bonds, so a formally empty shell has one too.", "Energies are from the Fermi level, and states are counted down to −12 eV, or −17 for Ti 3d, In 5s and In 5p. A shell may have gaps between its marks, so its centre is a mean and needn't be a level. Weight in a distant band can pull a mark far out, and the centre too.", "Densities of states are of both spins, and are converged to about 5%, except beside narrow peaks and in dips. Those at the Fermi level are averaged over about 0.1 eV, so beside a steep edge they take in its tail.", "The rest of the states lies in shells that aren't named, such as most elements' outer s, or in no orbital, as between the atoms. Most metals' empty p shells aren't projected on, so their neighbours' counts and shares take in part of that weight.", "These states are calculated without spin–orbit coupling, which would split Au 5d and In 5p."], "values": {"filled_shells": {"Ti 3d": {"electrons_per_atom": 2.9, "centre_eV": -2.21, "lower_mark_eV": -6.2, "upper_mark_eV": -0.3}, "Au 5d": {"electrons_per_atom": 9.6, "centre_eV": -5.23, "lower_mark_eV": -6.8, "upper_mark_eV": -3.5}, "In 5s": {"electrons_per_atom": 1.3, "centre_eV": -6.81, "lower_mark_eV": -9.6, "upper_mark_eV": -1.5}, "In 5p": {"electrons_per_atom": 2.6, "centre_eV": -4.35, "lower_mark_eV": -7.8, "upper_mark_eV": -0.9}}, "states_at_the_fermi_level_per_eV_per_atom": 0.37, "mean_states_per_eV_per_atom_in_ranges_from_the_fermi_level": {"−1.5 to 0 eV": 0.43, "−0.3 to 0 eV": 0.35, "0 to 0.3 eV": 0.53, "0 to 1.5 eV": 1.06}, "shares_at_the_fermi_level_percent": {"Ti 3d": 64, "Au 5d": 11, "In 5p": 4, "In 5s": 1, "the rest": 20}, "states_at_the_fermi_level_per_eV_per_atom_of_its_element": {"Ti 3d": 1.05, "Au 5d": 0.061, "In 5s": 0.038, "In 5p": 0.13}}, "structure": {"cell": {"a": 4.903, "b": 15.008, "c": 4.931, "beta": 119.58}, "sites": [["Ti", "4g", 0, 0.1644, 0], ["Au", "4i", 0.3286, 0, 0.1677], ["Au", "8j", 0.1617, 0.3303, 0.3272], ["In", "2c", 0, 0, 0.5]], "relaxed_in": "r²SCAN", "starting_structure": "a calculated one from the Alexandria database"}, "ground_state": {"method": "r²SCAN", "program": "our DFT code", "energy_above_hull_meV_per_atom": 55, "magnetic_order": "none"}, "notes_on_the_results": {"notes": ["Within 1.5 eV of the Fermi level the density of states, per eV and atom and averaged over about 0.1 eV, is highest (1.98) at +0.85 eV. It stays above half of that from +0.53 to +1.13 eV. Within 1.5 eV of the Fermi level it is lowest (0.33) at −0.15 eV."]}, "run_times": {"this_property": ["Our DFT code, r²SCAN single point with density of states (9 atoms, 648 k-points, 3,840-point k-mesh for the density of states): 69 s on 16 vCPUs (AMD EPYC)."]}}